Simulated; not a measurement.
{"formula": "Na2Pb3PaSe6", "space_group": "C2/m", "property": "magnetic ground state among collinear orders", "method": {"name": "r²SCAN+rVV10", "program": "dft", "known_error": "On compounds of Ce, Yb and the actinides in our tests, it told rightly whether a magnet has a net moment or is an antiferromagnet in 29 of 41, and gave moments to 30 of 43 that have no magnetic order. Its competing phases and elements may have used any of our builds. Put on one zero, their energies agreed within 0.13 meV per atom in nine of ten, but about one magnetic run in fifty ended in another state."}, "notes": ["The moments are spins alone, and a site's is that within a sphere whose radius is about 0.4 of its atom's shortest bond.", "The values with spin–orbit coupling rest on a further run, with no atom moved and the spins started along c. All the others leave it out.", "Few compounds of Pa have been made, so a missing competing phase is likelier than usual.", "A partly filled 5f shell has several states in r²SCAN, and a calculation can end in one that is up to 0.1 eV per atom above the lowest, with another gap and another ranking of the magnetic orders.", "The moments on protactinium are the spins alone, without the orbital moment, which opposes the spin and is usually as large or larger. The real moments on protactinium, and their order, may be quite different, or they may vanish.", "r²SCAN puts the filled 5f levels of protactinium too high and the empty ones too low, so the real gap may be much wider than r²SCAN's.", "The ground state's two gaps alone don't show whether spin–orbit coupling has inverted the bands.", "With spin–orbit coupling a gap in r²SCAN+rVV10 is usually too narrow, unless the bands are inverted, so it needn't be nearer the real one than the gap without."], "caution": "Some of these results are doubtful; see the notes after them.", "values": {"magnetic_order": "ferromagnetic", "kind_of_order_is_decided_in_this_method": false, "net_moment_μB_per_formula_unit": 1.0, "magnetisation_T": 0.035, "site_moments_μB": {"Pa": 0.99}, "with_spin_orbit": {"sizes_of_spin_moments_μB": {"Pa": 0.91}, "net_spin_moment_μB_per_formula_unit": 0.94}, "without_it_on_the_same_k_points": {"sizes_of_spin_moments_μB": {"Pa": 0.99}, "net_spin_moment_μB_per_formula_unit": 1.0}, "list_of_orders": [{"order": "spins opposed in none of the Pa–Pa pairs at 7.36 Å and all at 7.46 Å", "energy_meV_per_magnetic_atom": -0.3}, {"order": "spins opposed in half of the Pa–Pa pairs at 7.36 Å and none at 7.46 Å", "energy_meV_per_magnetic_atom": -0.1}, {"order": "parallel spins", "energy_meV_per_magnetic_atom": 0}, {"order": "spins opposed in all of the Pa–Pa pairs at 7.36 Å and all at 7.46 Å", "energy_meV_per_magnetic_atom": 0.1}]}, "structure": {"cell": {"a": 7.378, "b": 12.741, "c": 7.456, "beta": 108.88}, "sites": [["Na", "4g", 0, 0.1673, 0], ["Pb", "2c", 0, 0, 0.5], ["Pb", "4h", 0, 0.3341, 0.5], ["Pa", "2b", 0, 0.5, 0], ["Se", "4i", 0.2635, 0, 0.2442], ["Se", "8j", 0.2375, 0.3417, 0.2335]], "relaxed_in": "r²SCAN+rVV10", "starting_structure": "a calculated one from the Alexandria database"}, "ground_state": {"method": "r²SCAN+rVV10", "program": "dft", "energy_above_hull_meV_per_atom": 11}, "notes_on_the_results": {"notes": ["By their coarse meshes of k-points, the list's energies can be several meV off.", "The magnetic order is undecided, since the lowest states are too close to rank with confidence. One of them has opposed spins and no net moment, and the values are for another. The spins lie 7.4 Å or more apart and hardly couple, so they would be paramagnetic at all but the lowest temperatures.", "No state is clearly lower than this one, of those found from seven collinear starts. The list's distances and energies, per Pa, are from rougher runs with fewer k-points, on the structure relaxed from parallel spins. With the full k-points, and relaxed only where that promised a gain, the best other state lies 0.2 meV per Pa lower. That is so slight that parallel spins are shown by convention. The gap depends on the order: in r²SCAN+rVV10 and on the same k-points, another state, with opposed spins and no net moment, has a gap that is 0.11 eV wider. The list leaves out further states, from +0.2 up."]}}